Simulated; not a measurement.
{"material": "amorphous Si₀.₇P₀.₃O₂.₁₅ on monolayer WSe₂", "family": "amorphous insulators on monolayer channels", "design": {"channel": "WSe2", "host": "Si", "guest": "P", "share": 0.3, "nitrogen": 0}, "what": "one periodic stack of amorphous Si₀.₇P₀.₃O₂.₁₅ and monolayer WSe₂, with two interfaces", "formula": "W12H8O90P12Se24Si28", "method": "A stack is periodic, with one perfect trigonal prismatic sheet of 12 formula units between the two faces of a film of the insulator. The film was melted and quenched alone by the learned potential PET-MAD, with every mass set to 25 u, and four hydrogens on each face, which extra anions balance (two H₂O in an oxide). Restraints kept it within 21 Å, the anions apart, and each hydrogen on an anion near its face. That potential, with D3's dispersion, laid the sheet on the film and set the stack's height. Then r²SCAN+rVV10 relaxed its atoms for up to about eight steps at Γ, and r²SCAN at one other k-point lined up the sheet and the film's middle by the potentials at their atoms. The insulator's edges are medians over 6 cells of the glass alone, which PET-MAD quenched and r²SCAN relaxed. They are from PBE0 with 1/ε∞ of exact exchange, in one snapshot of PET-MAD's zero-point and 300 K vibrations. The sheet is cut from the 2H crystal, as r²SCAN+rVV10 relaxes that. Its edges are the free sheet's in HSE06, each moved as spin–orbit coupling moves r²SCAN's. The code is our DFT code, but for the crystal, the spin–orbit shifts and the glass's ε∞, which are VASP's.", "check_against_measurements": {"summary": "This method failed its check, against 20 barriers for holes by photoemission on MoS₂ and WS₂ of one or more layers. A change of insulator was 1.31 eV off (root mean square), where 0.5 was allowed and predicting no change gives 1.28. The values were 1.0 eV off, and the worst, one each of TiO₂ and ZnO, 2.5 eV. Three changes of channel on silica were 0.95 eV off, against 0.57. Six conduction edges by internal photoemission were from 0.4 eV too low to 1.4 eV too high. These figures are from before hydrogen was tethered to the anions in the melt. The channel's gap, which the barrier for electrons subtracts, is unchecked, as are the density, the permittivity and the bonds.", "properties": {}}, "caveats": ["The barriers rest on the dipoles of the film's faces, which the potential and the assumed amount of hydrogen set, and the standard errors leave that out. The potential feels no long-range field, and nothing keeps a film unpolarised. So a stack's barriers are for the film's middle, between faces whose own can differ by 2 eV. An insulator that is grown on a sheet may meet it quite differently, and its screening of the sheet's gap isn't included.", "A stack has a gap if r²SCAN gives it over 0.3 eV at its one k-point. The others are averaged in, and the mean is unsound if they are the majority.", "By our own rule, a cell is partly crystallised if its cations' strongest Bragg peak is over half a perfect crystal's. Glassy ones have 0.15 to 0.4 of it, and some lie between.", "The hybrid's gaps of these glasses can miss those of real films by about 2 eV either way. Silica's is 9.9 eV against a measured 8.9 (Afanas'ev and Stesmans, 2000).", "The quick quench leaves defects in some films, such as molecules of water, or silicon with under four anions."], "against_photoemission": "This very pair wasn't compared. In the check's SiO₂ on multilayer WSe₂, the insulator's conduction edge over the channel's valence edge is 0.41 eV below one group's measured value. This design may miss by another amount.", "this_stack": {"electron_barrier_ev": 1.595, "hole_barrier_ev": 6.01, "r2scan_gap_at_one_k_point_ev": 0.003}, "mean_of_all_stacks": {"electron_barrier_ev": 2.41, "hole_barrier_ev": 5.197, "percent_with_a_gap": 68.75}, "partly_crystallised": false, "strongest_bragg_peak_of_the_cations": 0.198, "closest_pair_across_without_hydrogen": {"atoms": "Se–O", "angstrom": 3.01}, "hydrogens_on_no_anion": 0, "oxygens_with_two_or_more_hydrogens": 0, "silicons_with_under_four_anions": 0, "quench_ps": 13.8, "structure_from_learned_potential": {"lattice_angstrom": [[11.424, 0.0, 0.0], [-5.712, 9.894, 0.0], [0.0, 0.0, 28.378]], "sites_fractional": [["W", 0.1616, 0.6518, 0.0558], ["Se", 0.83, 0.318, 0.9985], ["Se", 0.8281, 0.3186, 0.1154], ["W", 0.3293, 0.9865, 0.0558], ["Se", 0.9943, 0.6516, 0.9979], ["Se", 0.9954, 0.6516, 0.1148], ["W", 0.1625, 0.1528, 0.0566], ["Se", 0.8296, 0.819, 0.9977], ["Se", 0.8278, 0.8178, 0.1148], ["W", 0.3284, 0.4857, 0.0559], ["Se", 0.996, 0.1529, 0.9981], ["Se", 0.9956, 0.152, 0.1154], ["W", 0.4952, 0.8186, 0.0556], ["Se", 0.1609, 0.4847, 0.9973], ["Se", 0.1632, 0.487, 0.115], ["W", 0.4955, 0.3195, 0.0558], ["Se", 0.1619, 0.9859, 0.9978], ["Se", 0.1631, 0.9857, 0.115], ["W", 0.6613, 0.6518, 0.0559], ["Se", 0.3284, 0.3185, 0.9974], ["Se", 0.3296, 0.3204, 0.1148], ["W", 0.8291, 0.9856, 0.0565], ["Se", 0.4953, 0.6521, 0.9969], ["Se", 0.4947, 0.6523, 0.1141], ["W", 0.6626, 0.1526, 0.0564], ["Se", 0.3285, 0.8195, 0.9972], ["Se", 0.3284, 0.8188, 0.1138], ["W", 0.8287, 0.4846, 0.0563], ["Se", 0.4968, 0.1531, 0.9972], ["Se", 0.4956, 0.1531, 0.1145], ["W", 0.9957, 0.8188, 0.0565], ["Se", 0.6632, 0.4854, 0.9973], ["Se", 0.6618, 0.4858, 0.1146], ["W", 0.9958, 0.3191, 0.057], ["Se", 0.6632, 0.9865, 0.9975], ["Se", 0.6609, 0.9845, 0.1145], ["O", 0.1106, 0.8151, 0.8289], ["P", 0.433, 0.9858, 0.2247], ["O", 0.4946, 0.7644, 0.8239], ["O", 0.563, 0.4425, 0.4807], ["Si", 0.3583, 0.2757, 0.7209], ["O", 0.709, 0.0332, 0.7108], ["Si", 0.1425, 0.706, 0.8523], ["Si", 0.056, 0.3329, 0.7226], ["O", 0.218, 0.8337, 0.2766], ["O", 0.4583, 0.5163, 0.8282], ["Si", 0.8616, 0.4818, 0.5803], ["Si", 0.4445, 0.6174, 0.601], ["Si", 0.6691, 0.4484, 0.4408], ["Si", 0.4934, 0.7644, 0.5124], ["O", 0.7637, 0.7767, 0.4279], ["O", 0.1721, 0.8332, 0.7401], ["O", 0.9437, 0.386, 0.4835], ["Si", 0.7366, 0.0398, 0.4768], ["Si", 0.3475, 0.1308, 0.8469], ["O", 0.4232, 0.6296, 0.6555], ["Si", 0.9029, 0.8769, 0.3288], ["Si", 0.887, 0.7958, 0.6704], ["O", 0.5388, 0.0775, 0.378], ["O", 0.3985, 0.4065, 0.6872], ["O", 0.8414, 0.1348, 0.5167], ["P", 0.674, 0.5636, 0.6216], ["O", 0.3109, 0.0415, 0.8941], ["O", 0.1394, 0.5119, 0.2863], ["O", 0.6585, 0.5292, 0.3958], ["O", 0.7613, 0.7377, 0.3368], ["O", 0.9293, 0.517, 0.6311], ["O", 0.2226, 0.7453, 0.6658], ["Si", 0.6755, 0.6753, 0.3846], ["P", 0.8861, 0.9277, 0.4303], ["P", 0.8785, 0.2579, 0.3459], ["O", 0.2739, 0.0477, 0.7995], ["O", 0.5303, 0.6658, 0.3816], ["O", 0.6682, 0.5014, 0.7606], ["O", 0.6152, 0.2919, 0.4268], ["O", 0.0219, 0.3632, 0.7745], ["O", 0.4729, 0.7455, 0.5688], ["Si", 0.3654, 0.5259, 0.7002], ["O", 0.6617, 0.1189, 0.4568], ["O", 0.0084, 0.7866, 0.2286], ["O", 0.8248, 0.5237, 0.4577], ["P", 0.6047, 0.1542, 0.8167], ["O", 0.1992, 0.3916, 0.8366], ["O", 0.5546, 0.6975, 0.2234], ["O", 0.0184, 0.5886, 0.7163], ["O", 0.7909, 0.2617, 0.3889], ["O", 0.9595, 0.9587, 0.6751], ["O", 0.4509, 0.8492, 0.2203], ["O", 0.6271, 0.8926, 0.2816], ["O", 0.6783, 0.7089, 0.7891], ["O", 0.2902, 0.4941, 0.5827], ["O", 0.6813, 0.2601, 0.7761], ["P", 0.9009, 0.4718, 0.8718], ["Si", 0.3725, 0.5503, 0.3892], ["P", 0.1172, 0.7367, 0.6968], ["Si", 0.2428, 0.6452, 0.4625], ["O", 0.022, 0.8466, 0.3138], ["O", 0.8582, 0.4854, 0.8241], ["O", 0.798, 0.4023, 0.9097], ["O", 0.8121, 0.0144, 0.4325], ["O", 0.3106, 0.3745, 0.5141], ["O", 0.9512, 0.3414, 0.6862], ["O", 0.2863, 0.7915, 0.8805], ["O", 0.4935, 0.63, 0.4922], ["P", 0.513, 0.7786, 0.2514], ["O", 0.369, 0.7734, 0.4874], ["Si", 0.9908, 0.4865, 0.2772], ["Si", 0.6517, 0.3571, 0.7421], ["Si", 0.7793, 0.0223, 0.2794], ["O", 0.5095, 0.2067, 0.8356], ["O", 0.2134, 0.5235, 0.5013], ["O", 0.8845, 0.969, 0.2901], ["Si", 0.9558, 0.5354, 0.4837], ["P", 0.2212, 0.4266, 0.5365], ["Si", 0.9206, 0.292, 0.5292], ["O", 0.7998, 0.7241, 0.622], ["O", 0.8817, 0.3693, 0.3125], ["O", 0.0995, 0.6403, 0.459], ["O", 0.3116, 0.3131, 0.7701], ["O", 0.3203, 0.2549, 0.8576], ["O", 0.0341, 0.1825, 0.721], ["P", 0.7644, 0.6599, 0.762], ["O", 0.0495, 0.9727, 0.7609], ["O", 0.3725, 0.4428, 0.4268], ["O", 0.8218, 0.1052, 0.2303], ["O", 0.6318, 0.8986, 0.5003], ["O", 0.1608, 0.6017, 0.8179], ["O", 0.9801, 0.9537, 0.4685], ["O", 0.9413, 0.447, 0.2235], ["O", 0.3998, 0.6939, 0.2881], ["O", 0.2043, 0.4524, 0.7064], ["O", 0.5461, 0.089, 0.2522], ["P", 0.0714, 0.7775, 0.2772], ["O", 0.7683, 0.7119, 0.7097], ["O", 0.4949, 0.2671, 0.7258], ["O", 0.5613, 0.5792, 0.589], ["O", 0.9017, 0.7114, 0.7787], ["O", 0.7031, 0.1779, 0.8579], ["O", 0.5372, 0.0131, 0.8002], ["Si", 0.3232, 0.3695, 0.8235], ["Si", 0.0688, 0.0631, 0.7142], ["O", 0.0213, 0.6171, 0.8902], ["O", 0.443, 0.6137, 0.7456], ["Si", 0.1381, 0.9087, 0.783], ["O", 0.9473, 0.9568, 0.3792], ["O", 0.0137, 0.7697, 0.6717], ["Si", 0.2878, 0.53, 0.2889], ["O", 0.758, 0.3988, 0.6992], ["O", 0.23, 0.1391, 0.6997], ["O", 0.7275, 0.4987, 0.5803], ["P", 0.6401, 0.1764, 0.409], ["O", 0.7816, 0.1205, 0.3213], ["O", 0.9598, 0.5788, 0.5383], ["O", 0.7069, 0.94, 0.7319], ["O", 0.9861, 0.6239, 0.2906], ["O", 0.3144, 0.4554, 0.2458], ["O", 0.2876, 0.6152, 0.4126], ["O", 0.9863, 0.3925, 0.8672], ["O", 0.0096, 0.2788, 0.3604], ["O", 0.3078, 0.4797, 0.3401], ["Si", 0.441, 0.4741, 0.4783], ["Si", 0.9135, 0.459, 0.6843], ["Si", 0.091, 0.4378, 0.8232], ["O", 0.8411, 0.331, 0.5675], ["Si", 0.5158, 0.6529, 0.7969], ["O", 0.0743, 0.3196, 0.5472], ["H", 0.8843, 0.3526, 0.2161], ["H", 0.0776, 0.8445, 0.2064], ["H", 0.8759, 0.0871, 0.2086], ["H", 0.4002, 0.5127, 0.2298], ["H", 0.7272, 0.258, 0.8788], ["H", 0.3594, 0.7821, 0.8669], ["H", 0.5221, 0.8547, 0.8108], ["H", 0.3104, 0.9558, 0.8916]]}, "structure_after_r2scan": {"lattice_angstrom": [[11.424, 0.0, 0.0], [-5.712, 9.894, 0.0], [0.0, 0.0, 28.378]], "sites_fractional": [["W", 0.1427, 0.5993, 0.0604], ["Se", 0.8103, 0.266, 0.0015], ["Se", 0.8098, 0.2663, 0.1194], ["W", 0.3103, 0.9321, 0.0605], ["Se", 0.9754, 0.5988, 0.0017], ["Se", 0.9761, 0.5992, 0.1194], ["W", 0.1438, 0.0999, 0.0607], ["Se", 0.81, 0.7658, 0.0014], ["Se", 0.8089, 0.7656, 0.1194], ["W", 0.3092, 0.4322, 0.0602], ["Se", 0.977, 0.0998, 0.0018], ["Se", 0.9758, 0.0992, 0.1194], ["W", 0.4764, 0.7659, 0.0605], ["Se", 0.1424, 0.4327, 0.0013], ["Se", 0.1434, 0.4331, 0.1194], ["W", 0.4767, 0.2668, 0.0603], ["Se", 0.1432, 0.9324, 0.0018], ["Se", 0.1437, 0.9325, 0.1192], ["W", 0.6431, 0.599, 0.0603], ["Se", 0.3096, 0.2656, 0.0013], ["Se", 0.3103, 0.267, 0.1194], ["W", 0.8096, 0.9322, 0.0603], ["Se", 0.4763, 0.5992, 0.0014], ["Se", 0.4758, 0.5983, 0.1189], ["W", 0.6446, 0.0994, 0.0603], ["Se", 0.3097, 0.7658, 0.0015], ["Se", 0.3093, 0.7648, 0.1194], ["W", 0.8093, 0.4322, 0.0604], ["Se", 0.4773, 0.0994, 0.0016], ["Se", 0.4781, 0.0999, 0.1187], ["W", 0.9759, 0.7656, 0.0606], ["Se", 0.6434, 0.4325, 0.0012], ["Se", 0.6431, 0.4329, 0.1194], ["W", 0.9764, 0.2666, 0.0606], ["Se", 0.6432, 0.9325, 0.0013], ["Se", 0.6436, 0.9326, 0.1192], ["O", 0.1105, 0.8186, 0.8286], ["P", 0.4533, 0.047, 0.2312], ["O", 0.5002, 0.7704, 0.8222], ["O", 0.5618, 0.4529, 0.4767], ["Si", 0.364, 0.2813, 0.7195], ["O", 0.7198, 0.0514, 0.7119], ["Si", 0.1447, 0.7114, 0.8528], ["Si", 0.0612, 0.3403, 0.7225], ["O", 0.2157, 0.8517, 0.2718], ["O", 0.4629, 0.5225, 0.8271], ["Si", 0.8658, 0.4915, 0.58], ["Si", 0.4471, 0.6226, 0.5996], ["Si", 0.6732, 0.4635, 0.4382], ["Si", 0.4946, 0.7735, 0.5108], ["O", 0.7725, 0.7924, 0.426], ["O", 0.1775, 0.8397, 0.7398], ["O", 0.9453, 0.399, 0.4817], ["Si", 0.7344, 0.0495, 0.474], ["Si", 0.3502, 0.1368, 0.8473], ["O", 0.4226, 0.633, 0.6538], ["Si", 0.9043, 0.8946, 0.3255], ["Si", 0.8896, 0.8026, 0.6708], ["O", 0.557, 0.1024, 0.3713], ["O", 0.4004, 0.4101, 0.6851], ["O", 0.8406, 0.1462, 0.5133], ["P", 0.6783, 0.5732, 0.6211], ["O", 0.3103, 0.0489, 0.8947], ["O", 0.1511, 0.5464, 0.2827], ["O", 0.666, 0.5468, 0.3933], ["O", 0.7619, 0.7566, 0.3345], ["O", 0.9343, 0.5245, 0.6305], ["O", 0.2252, 0.755, 0.6639], ["Si", 0.6808, 0.6928, 0.3828], ["P", 0.8906, 0.9449, 0.4276], ["P", 0.9028, 0.2901, 0.3495], ["O", 0.2781, 0.0528, 0.7996], ["O", 0.5366, 0.6859, 0.3824], ["O", 0.6708, 0.5059, 0.7596], ["O", 0.6236, 0.3079, 0.4241], ["O", 0.0211, 0.371, 0.7732], ["O", 0.475, 0.7507, 0.5671], ["Si", 0.3713, 0.5314, 0.6995], ["O", 0.6562, 0.125, 0.4537], ["O", 0.0044, 0.8173, 0.226], ["O", 0.8269, 0.538, 0.4574], ["P", 0.6078, 0.1603, 0.8175], ["O", 0.2026, 0.3976, 0.8328], ["O", 0.5663, 0.7543, 0.2194], ["O", 0.0263, 0.5954, 0.7156], ["O", 0.8057, 0.279, 0.3918], ["O", 0.9635, 0.9658, 0.6752], ["O", 0.4616, 0.9055, 0.2235], ["O", 0.6368, 0.9353, 0.283], ["O", 0.6862, 0.7141, 0.7898], ["O", 0.2945, 0.4979, 0.5796], ["O", 0.6841, 0.2656, 0.7763], ["P", 0.9044, 0.4756, 0.8729], ["Si", 0.3771, 0.5704, 0.386], ["P", 0.1216, 0.7442, 0.6964], ["Si", 0.2445, 0.6584, 0.4615], ["O", 0.0199, 0.8601, 0.311], ["O", 0.8582, 0.4914, 0.826], ["O", 0.8048, 0.4021, 0.9112], ["O", 0.8103, 0.0256, 0.4295], ["O", 0.3085, 0.3823, 0.5086], ["O", 0.9607, 0.3497, 0.6841], ["O", 0.2883, 0.8001, 0.8809], ["O", 0.4921, 0.639, 0.4893], ["P", 0.5226, 0.8281, 0.2503], ["O", 0.3707, 0.7854, 0.4868], ["Si", 0.9967, 0.5069, 0.2763], ["Si", 0.6565, 0.3618, 0.7416], ["Si", 0.7931, 0.0552, 0.2781], ["O", 0.5123, 0.2133, 0.8355], ["O", 0.2149, 0.5357, 0.5001], ["O", 0.8885, 0.9898, 0.2878], ["Si", 0.9581, 0.5486, 0.4831], ["P", 0.2228, 0.4351, 0.5334], ["Si", 0.9221, 0.3027, 0.5266], ["O", 0.8034, 0.7326, 0.6217], ["O", 0.9085, 0.4089, 0.3206], ["O", 0.1017, 0.6546, 0.4585], ["O", 0.3198, 0.3198, 0.7687], ["O", 0.3227, 0.2615, 0.8565], ["O", 0.0415, 0.1906, 0.7213], ["P", 0.7684, 0.6638, 0.7612], ["O", 0.0537, 0.9776, 0.7606], ["O", 0.3739, 0.4567, 0.4217], ["O", 0.836, 0.1379, 0.2292], ["O", 0.6327, 0.908, 0.4982], ["O", 0.164, 0.609, 0.8175], ["O", 0.9862, 0.976, 0.4657], ["O", 0.9301, 0.4372, 0.2273], ["O", 0.4106, 0.7356, 0.2866], ["O", 0.2112, 0.4606, 0.708], ["O", 0.5775, 0.1453, 0.2556], ["P", 0.0697, 0.7973, 0.2717], ["O", 0.769, 0.7174, 0.7092], ["O", 0.5009, 0.2728, 0.7236], ["O", 0.5663, 0.5878, 0.5879], ["O", 0.9072, 0.713, 0.7756], ["O", 0.7064, 0.1841, 0.8582], ["O", 0.5404, 0.0194, 0.8008], ["Si", 0.3278, 0.3757, 0.8221], ["Si", 0.0741, 0.0697, 0.7144], ["O", 0.0251, 0.6213, 0.8908], ["O", 0.456, 0.6206, 0.7436], ["Si", 0.1428, 0.914, 0.7832], ["O", 0.9497, 0.9742, 0.3763], ["O", 0.0145, 0.7744, 0.6725], ["Si", 0.3021, 0.5713, 0.2847], ["O", 0.7656, 0.4052, 0.6994], ["O", 0.2345, 0.1437, 0.6989], ["O", 0.7319, 0.5083, 0.58], ["P", 0.6503, 0.1939, 0.4061], ["O", 0.8136, 0.1601, 0.3202], ["O", 0.963, 0.5894, 0.5379], ["O", 0.7096, 0.9504, 0.7306], ["O", 0.9832, 0.6419, 0.2828], ["O", 0.3322, 0.5022, 0.2409], ["O", 0.2898, 0.6301, 0.4114], ["O", 0.9908, 0.398, 0.8661], ["O", 0.031, 0.3092, 0.3668], ["O", 0.3201, 0.5137, 0.335], ["Si", 0.4396, 0.4841, 0.4735], ["Si", 0.9203, 0.4657, 0.6838], ["Si", 0.0937, 0.4448, 0.8219], ["O", 0.8447, 0.3413, 0.5658], ["Si", 0.5229, 0.6595, 0.796], ["O", 0.0758, 0.3276, 0.5438], ["H", 0.8844, 0.3402, 0.2228], ["H", 0.0641, 0.8529, 0.1987], ["H", 0.8701, 0.109, 0.2031], ["H", 0.4153, 0.5602, 0.2237], ["H", 0.7323, 0.2632, 0.8805], ["H", 0.3617, 0.7886, 0.8692], ["H", 0.5271, 0.8617, 0.8102], ["H", 0.3092, 0.9627, 0.8933]]}, "definitions": "The barrier for holes is the channel's valence edge less the insulator's, and that for electrons is the insulator's conduction edge less the channel's. By our own rule, the glass's valence edge passes over one filled level for every 20 anions, which in oxides usually puts it 0.2 to 0.7 eV under the highest, and with nitrogen can put it further. Its conduction edge passes over up to as many empty levels that are spread over fewer than ten atoms.", "run_times": ["r²SCAN and HSE06 on the channel in our DFT code, 2 runs (3 to 12 atoms): 24 to 45 s each on 16 vCPUs (AMD EPYC, Intel Xeon).", "melt, quench and vibrations of the glass with PET-MAD, 6 runs (107 atoms): 1,689 to 2,292 s each on 4 vCPUs (AMD EPYC).", "r²SCAN relaxation of the glass in our DFT code, 6 runs (107 atoms): 137 to 376 s each on 16 vCPUs (AMD EPYC).", "levels of the glass in our DFT code, once with HSE06 and twice with dielectric-dependent PBE0, 6 runs (107 atoms): 205 to 397 s each on 16 vCPUs (AMD EPYC, Intel Xeon).", "melt and quench of the film with PET-MAD, 16 runs (138 atoms): 915 to 2,946 s each on 4 vCPUs (AMD EPYC, Intel Xeon).", "relaxation of the sheet on the film with PET-MAD and D3, 16 runs (174 atoms): 350 to 771 s each on 4 vCPUs (AMD EPYC).", "r²SCAN+rVV10 relaxation of the stack in our DFT code, 16 runs (174 atoms): 78 to 376 s each on 16 vCPUs (AMD EPYC, Intel Xeon)."]}